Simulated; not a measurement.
{"formula": "YCuSi3", "space_group": "P2/m", "property": "plasma frequency and Fermi velocity", "method": {"name": "r²SCAN", "program": "The DFT code and BoltzTraP2 26.3.1", "known_error": "In our tests on 28 metals, its plasma frequencies missed the measured ones by 13% in the median and were mostly too high, most of all in the magnets Fe and FeSn, at 1.7 and 2.6 times the measured."}, "notes": ["BoltzTraP2 interpolated the bands from 7084 irreducible k-points. The sums over the Fermi surface are at 300 K, without spin–orbit coupling. The plasma frequency is Drude's, unscreened. All electrons are taken to have one mean free path λ, which isn't calculated. Correlations that make electrons heavier are left out."], "values": {"plasma_frequency_eV": 3.14, "rms_fermi_velocity_1e5_m_per_s": 6.31, "resistivity_times_mean_free_path_1e-16_ohm_m2": 33.8, "lowest_plasma_frequency_eV": 1.97, "highest_plasma_frequency_eV": 3.81, "resistivity_times_mean_free_path_along_best_axis_1e-16_ohm_m2": 23.8, "resistivity_times_mean_free_path_along_worst_axis_1e-16_ohm_m2": 68.9}, "structure": {"cell": {"a": 4.086, "b": 3.976, "c": 10.628, "beta": 100.71}, "sites": [["Y", "2m", 0.1651, 0, 0.3387], ["Cu", "2n", 0.3458, 0.5, 0.7776], ["Si", "2m", 0.4802, 0, 0.1082], ["Si", "2n", 0.0896, 0.5, 0.1112], ["Si", "2n", 0.2799, 0.5, 0.5575]], "relaxed_in": "r²SCAN", "starting_structure": "a calculated one from the Alexandria database"}, "ground_state": {"method": "r²SCAN", "program": "dft", "energy_above_hull_meV_per_atom": 79, "magnetic_order": "none"}, "notes_on_the_results": {"notes": ["The plasma frequency is 3.81 eV along b, 3.36 at 2° from the normal to the bc plane and 1.97 at 2° from c, with a root mean square of 3.14. On their own k-mesh, these sums have 0.16 states per eV and atom at the Fermi level.", "The resistivity times λ is 23.8 × 10⁻¹⁶ Ω m² along b, 31.2 at 4° from the normal to the bc plane and 68.9 at 4° from c, with a harmonic mean of 33.8."]}, "run_times": {"this_property": ["r²SCAN single point with band energies, 14 runs (10 atoms, 280 k-points): from 8 s (bands at 124 k-points) to 25 s (bands at 1,417 k-points) on 16 vCPUs (AMD EPYC), summing to 3.8 min.", "BoltzTraP2, band interpolation and Boltzmann transport, 4 runs (10 atoms, 5 bands): from 5 s (124 irreducible k-points) to 31 s (2,490 irreducible k-points) on 4 vCPUs (Intel Xeon), summing to 52 s.", "BoltzTraP2, band interpolation and Boltzmann transport (10 atoms, 5 bands, 7,084 irreducible k-points): 2.8 min on 32 vCPUs (AMD EPYC).", "Together these used 2.6 vCPU-hours."]}}